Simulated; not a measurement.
{"formula": "In12Ga6Ge", "space_group": "R-3", "property": "plasma frequency and Fermi velocity", "method": {"name": "r²SCAN", "program": "The DFT code and BoltzTraP2 26.3.1", "known_error": "In our tests on 28 metals, its plasma frequencies missed the measured ones by 13% in the median and were mostly too high, most of all in the magnets Fe and FeSn, at 1.7 and 2.6 times the measured."}, "notes": ["BoltzTraP2 interpolated the bands from 15578 irreducible k-points. The sums over the Fermi surface are at 300 K, without spin–orbit coupling. The plasma frequency is Drude's, unscreened. All electrons are taken to have one mean free path λ, which isn't calculated. Correlations that make electrons heavier are left out."], "caution": "The crystal's structure or ground state is in some doubt; see the notes after the results.", "values": {"plasma_frequency_eV": 5.06, "rms_fermi_velocity_1e5_m_per_s": 7.81, "resistivity_times_mean_free_path_1e-16_ohm_m2": 16.0, "lowest_plasma_frequency_eV": 4.86, "highest_plasma_frequency_eV": 5.45, "resistivity_times_mean_free_path_along_best_axis_1e-16_ohm_m2": 14.4, "resistivity_times_mean_free_path_along_worst_axis_1e-16_ohm_m2": 17.0}, "structure": {"cell": {"a": 11.233, "c": 12.875}, "sites": [["In", "18f", 0.0316, 0.1855, 0.797], ["In", "18f", 0.139, 0.9354, 0.4068], ["Ga", "18f", 0.0557, 0.5067, 0.6882], ["Ge", "3a", 0, 0, 0]], "relaxed_in": "r²SCAN", "starting_structure": "a calculated one from the Alexandria database"}, "ground_state": {"method": "r²SCAN", "program": "dft", "energy_above_hull_meV_per_atom": 114, "magnetic_order": "none"}, "notes_on_the_results": {"notes": ["The plasma frequency is 4.86 eV in the ab plane and 5.45 along c, with a root mean square of 5.06. On their own k-mesh, these sums have 0.40 states per eV and atom at the Fermi level.", "The resistivity times λ is 17.0 × 10⁻¹⁶ Ω m² in the ab plane and 14.4 along c, with a harmonic mean of 16.0.", "The remaining notes are on the crystal's structure and ground state.", "The crystal's relaxation moved far from the starting structure.", "Started from a learned potential's guess instead, DFT relaxes the crystal into another form, with space group R-3 and 24.57 Å³ per atom, which is 4 meV per atom lower."]}, "run_times": {"this_property": ["r²SCAN single point with band energies, 26 runs (19 atoms, 108 k-points): from 17 s (bands at 35 k-points) to 4.9 min (bands at 1,558 k-points) on 16 vCPUs, summing to 74 min.", "BoltzTraP2, band interpolation and Boltzmann transport, 5 runs (19 atoms, 9 bands): from 4 s (35 irreducible k-points) to 16 s (1,650 irreducible k-points) on 4 vCPUs (Intel Xeon), summing to 40 s.", "BoltzTraP2, band interpolation and Boltzmann transport, 2 runs (19 atoms, 9 bands): 75 s (5,226 irreducible k-points) and 14 min (15,578 irreducible k-points) on 32 vCPUs (AMD EPYC).", "Together these used 28 vCPU-hours."]}}